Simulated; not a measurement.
{"step": "Ti(CH2)(CH3)Cp2* → Ti(CH3)Cp2* + CH2*", "abbreviations": {"Cp": "cyclopentadienyl, C5H5"}, "face": "Ti₅Si₃(0001)", "about": "Part of a network of reactions for the thermal atomic layer deposition of Ti5Si3 on itself. The slab was cut from the crystal at rev-vdW-DF2's lattice (a = 7.444, c = 5.105 Å), and is 7.7 Å thick, with its lowest 53% of atoms held and Si and Ti outermost. In rev-vdW-DF2 it had the lowest surface energy of 13 endings of 3 low-index faces that aren't polar, each in its smallest cell, at chemical potentials midway between those of the film's equilibria with its two neighbouring solids. It's a magnet in rev-vdW-DF2, with up to 0.3 μB on an atom, and the learned potentials that proposed its structures take no spin. In rev-vdW-DF2's tests of this slab with Cl, CO and an adatom, a finer k-mesh than the energies' moved an energy of adsorption by up to 0.005 eV (0.2%), and more held layers by 0.08 eV (3.8%), where the percentages are of those energies' mean size. The moments lie in the slab's held underside, and the calculated crystal has none. They vary by a few μB a cell with the method and the k-mesh, at little cost in energy. r²SCAN+rVV10 would make the clean slab a stronger magnet, and 10 meV an atom lower than without spin, but that state isn't used.", "method": "Plane-wave PAW DFT in our DFT code. rev-vdW-DF2 made the structures and vibrations, from starts that learned potentials proposed, and r²SCAN+rVV10, optB88-vdW and RPBE are single points on those structures. optB88-vdW is close kin to rev-vdW-DF2, so their agreement shows little, and RPBE has no dispersion, so it binds large fragments too weakly. A star marks what is adsorbed. Each fragment is alone in its cell on a clean face, where a film that grows is crowded and rough. Energies are electronic, with no zero-point energy unless they say so. The slab is Ti54Si36, with its lowest 48 atoms held, in a cell of 1.44 nm² by 27.5 Å, with a dipole correction. Its k-mesh is 2×2 shifted for structures and 2×2 shifted for energies, which are extrapolated from a Gaussian smearing of 0.2 eV. Each energy had a search for lower electronic states. rev-vdW-DF2's also tested for a magnet, and the other methods have spin only where it found one. Wavenumbers are with the slab held still, so by the reduced mass the stretch of a bond to one of its atoms is too low, by up to about half where that atom is much the lighter. Reactants and products are each at their lowest found, and apart, from runs that aren't among those timed here. Atoms count as bonded within 1.22 times the sum of their covalent radii plus 0.1 Å, and hollows of different stacking aren't told apart.", "search": "The learned potential PET-MAD began 18 scans and 40 guesses with the bonds half made, and refined the lowest, which it also tried at 24 other places. Another learned potential climbed from 32 copies of the lowest tops. A second search began from a low pose of Ti(CH2)(CH3)Cp2* that DFT had relaxed. DFT tried 2 of the lowest paths, and a lower one may exist. Moves between sites and conformers are taken to be faster than the step. One calculator jumped between all these structures, which is the likely cause of any warning on its trajectory's energy.", "known_errors": ["Against 15 barriers of small molecules on Ru, Rh, Ir and NiAl, derived from measurements (three are those of functionals that match molecular beams, one of them RPBE), the mean absolute error was 0.41 eV (46% of the mean size) in rev-vdW-DF2, 0.50 (55%) in r²SCAN+rVV10, 0.35 (39%) in optB88-vdW and 0.16 (18%) in RPBE. On average rev-vdW-DF2 put the 7 from the gas 0.56 eV (77%) too low, the 5 splittings on the surface 0.29 eV (31%) too low and the 3 recombinations 0.28 eV (22%) too high. In rev-vdW-DF2, 29 differences between them of over 0.2 eV (0.87 on average) were 58% off, and 86% had the right sign. So rev-vdW-DF2 missed our pass mark (0.2 eV and 25%, with differences under 50% off and 85% right in sign). RPBE met it. Trends between faces are barely tested. No measured case had a halogen, a precursor or a large ligand, or was on Mo or a silicide.", "In all 26 whole reactions that were checked against tabulated enthalpies (of metal halides, carbonyls and RuO₄), all four methods put the way from the gaseous precursor to the film too far uphill, by a mean 1.6 to 1.9 eV a molecule (47% to 57% of the mean size). Their spread doesn't show this error, and how it's shared among the steps is unknown.", "A random 162 steps were searched again on PET-MAD alone, about three times as hard and from another seed. In rev-vdW-DF2 its top was over 0.1 eV lower (about 14% of a typical barrier) in 24, and that much higher in 11. Only 10 of the lower ones were converged saddles that lead to the products, and those were at most 0.5 eV lower.", "As a test of the program alone, VASP made r²SCAN+rVV10 single points on the same structures for 1099 steps of smaller fragments without spin. Its barriers differed from our DFT code's by a mean 0.004 eV (0.6% of their mean size), and by at most 0.03."], "outcome": "The top is a saddle that was converged on DFT's forces, with a negative curvature along its mode. DFT relaxations from its two sides gave the structures before and after it. Those could stop at 0.05 eV/Å, so either may be a shelf and no true minimum.", "top_above_the_reactants_eV": {"rev-vdW-DF2": 1.02, "r²SCAN+rVV10": 0.95, "optB88-vdW": 0.77, "RPBE": 0.31, "range": "0.71 eV, 93% of their mean size (0.25 eV without RPBE)"}, "reaction_energy_eV": {"rev-vdW-DF2": -1.8, "r²SCAN+rVV10": -1.89, "optB88-vdW": -1.75, "RPBE": -1.6, "range": "0.29 eV, 16% of their mean size (0.14 eV without RPBE)", "signs": "agree"}, "rates": {"about": "By transition-state theory, at kT/h over the highest in free energy of the top and the two sides, with no tunnelling, diffusion or count of equivalent paths. Where two fragments meet, a constant is per site, and is to be multiplied by both coverages. The adsorbate's atoms vibrate harmonically on a rigid slab, with imaginary modes and those under 50 cm⁻¹ raised to that, which understates the entropy of what is loosely bound.", "°C": [200, 300, 400], "forward": {"rev-vdW-DF2_zero_point_change_to_the_top_eV": 0.18, "rev-vdW-DF2_prefactor_over_the_top_at_300_°C_per_s": "8.5e+12", "log10_rate_constant_per_s": {"rev-vdW-DF2": [0.2, 2.4, 3.9], "r²SCAN+rVV10": [0.9, 2.9, 4.4], "optB88-vdW": [2.9, 4.6, 5.8], "RPBE": [7.7, 8.6, 9.2], "range": [7.5, 6.2, 5.3], "range_without_RPBE": [2.7, 2.2, 1.9]}}, "backward": {"rev-vdW-DF2_zero_point_change_to_the_top_eV": 0.26, "rev-vdW-DF2_prefactor_over_the_top_at_300_°C_per_s": "4.3e+12", "log10_rate_constant_per_s": {"rev-vdW-DF2": [-20.0, -14.4, -10.5], "r²SCAN+rVV10": [-20.3, -14.6, -10.7], "optB88-vdW": [-16.9, -11.8, -8.3], "RPBE": [-10.4, -6.5, -3.7], "range": [9.9, 8.1, 7.0], "range_without_RPBE": [3.4, 2.8, 2.4]}}}, "in_rev-vdW-DF2": {"apart": {"Ti(CH2)(CH3)Cp2*": "Ti to 3 Si and 4 Ti; C to 1 Si and 1 Ti (×2); H to 1 Ti; C to 1 Ti (×6); C to 2 Ti (×2); C to 3 Ti", "Ti(CH3)Cp2*": "Ti to 3 Si and 4 Ti; C to 1 Ti (×7); C to 3 Ti (×2)", "CH2*": "C to 3 Ti; H to 1 Ti (×2)"}, "along_the_path": {"before": {"eV_against_the_top_on_the_structures_mesh": -0.08, "parting_Ti1–C2_Å": 2.49, "bonded": "Ti to 1 Si and 1 Ti; C to 3 Ti; H to 1 Ti (×2); C to 1 Ti"}, "top": {"eV_against_the_top_on_the_structures_mesh": 0.0, "parting_Ti1–C2_Å": 3.02, "bonded": "Ti to 1 Si; C to 3 Ti; H to 1 Ti (×2); C to 1 Ti (×2)"}, "after": {"eV_against_the_top_on_the_structures_mesh": -0.3, "parting_Ti1–C2_Å": 3.81, "bonded": "Ti to 1 Si; C to 3 Ti; H to 1 Ti (×3); C to 1 Ti"}}, "at_the_top": {"bonds_to_the_slab_Å": {"Ti1–Si(s)": [2.94], "C2–Ti(s)": [2.15, 2.17, 2.28], "H3–Ti(s)": [2.08], "C5–Ti(s)": [2.65], "C27–Ti(s)": [2.62], "H28–Ti(s)": [2.09]}, "own_bonds_Å": {"Ti1–C5": 2.26, "Ti1–C9": 2.39, "Ti1–C11": 2.45, "C9–C11": 1.42, "Ti1–C13": 2.44, "C11–C13": 1.41, "Ti1–C15": 2.43, "C13–C15": 1.42, "Ti1–C17": 2.41, "C9–C17": 1.42, "C15–C17": 1.41, "Ti1–C19": 2.4, "Ti1–C21": 2.43, "C19–C21": 1.41, "Ti1–C23": 2.4, "C21–C23": 1.42, "Ti1–C25": 2.4, "C23–C25": 1.41, "Ti1–C27": 2.38, "C19–C27": 1.43, "C25–C27": 1.42}, "bader_charge_e": -0.86, "bader_charges_e": {"Ti1": 1.58, "C2": -0.94, "C5": -0.41, "C9": -0.16, "C11": -0.16, "C13": -0.13, "C15": -0.11, "C17": -0.13, "C19": -0.13, "C21": -0.1, "C23": -0.13, "C25": -0.1, "C27": -0.25}, "work_function_eV": {"clean": 4.54, "with_it": 3.41}, "d_band_centre_of_the_bonded_atoms_when_clean_eV": 0.95, "moment_of_the_cell_μB": {"clean": 1.9, "with_it": 2.74}, "largest_move_of_a_slab_atom_Å": 0.27, "wavenumbers_cm-1": "85i 68 69 76 89 101 106 120 205 222 235 251 255 268 281 291 323 341 368 407 416 436 465 561 571 582 590 594 599 681 751 793 797 809 814 815 825 830 832 835 874 903 916 921 927 989 1007 1015 1038 1050 1056 1058 1064 1081 1134 1136 1219 1247 1335 1345 1365 1371 1378 1404 1418 1425 1427 1435 1455 2763 2766 2768 2828 2845 2950 3060 3108 3126 3133 3139 3146 3148 3159 3167", "structure_Å": "Ti1 0.00 0.00 2.86; C2 -2.26 1.04 1.14; H3 -2.36 0.09 1.72; H4 -2.84 1.75 1.79; C5 2.04 -0.88 2.42; H6 2.67 -0.95 3.33; H7 1.94 -1.93 2.05; H8 2.61 -0.22 1.73; C9 -1.80 -0.93 4.14; H10 -2.63 -0.30 4.45; C11 -1.74 -1.72 2.96; H12 -2.54 -1.84 2.23; C13 -0.50 -2.39 2.93; H14 -0.14 -3.02 2.12; C15 0.20 -2.06 4.12; H16 1.18 -2.44 4.41; C17 -0.61 -1.18 4.87; H18 -0.36 -0.78 5.85; C19 -0.70 2.17 3.62; H20 -1.75 2.46 3.63; C21 0.01 1.60 4.69; H22 -0.40 1.37 5.67; C23 1.35 1.39 4.27; H24 2.14 0.93 4.86; C25 1.49 1.89 2.96; H26 2.39 1.90 2.35; C27 0.21 2.35 2.53; H28 0.05 3.10 1.72; Si(s) 0.46 -0.34 -0.02; Ti(s) -2.10 -0.62 -0.22; Ti(s) -3.59 2.04 -0.24; Ti(s) -0.51 2.00 0.04; Ti(s) 2.75 -1.61 -0.03"}}, "doubts": ["Some of these results are doubtful; see the notes after them."], "notes_on_the_results": {"doubts": ["Ti(CH2)(CH3)Cp2* has no spin in r²SCAN+rVV10, which would make the slab a stronger magnet. Its energy includes rev-vdW-DF2's change with spin less the clean slab's, of -0.01 eV.", "Ti(CH2)(CH3)Cp2* had the program's warning on its electronic state: unconfirmed state.", "Ti(CH2)(CH3)Cp2* is 0.59 eV higher in rev-vdW-DF2 in the lowest pose found with no bond past the usual limit.", "Ti(CH2)(CH3)Cp2* has a ring that lies on the slab, and holds its Ti by only one carbon, so it's well on the way to splitting.", "Ti(CH3)Cp2* has no spin in r²SCAN+rVV10, which would make the slab a stronger magnet. Its energy includes rev-vdW-DF2's change with spin less the clean slab's, of -0.02 eV.", "Ti(CH3)Cp2* had the program's warning on its electronic state: unconfirmed state.", "Ti(CH3)Cp2* has a ring that lies on the slab, and holds its Ti by only one carbon, so it's well on the way to splitting.", "CH2* has no spin in r²SCAN+rVV10, which would make the slab a stronger magnet. Its energy includes rev-vdW-DF2's change with spin less the clean slab's, of -0.01 eV.", "CH2* had the program's warning on its electronic state: unconfirmed state.", "The top has no spin in r²SCAN+rVV10, which would make the slab a stronger magnet. Its energy includes rev-vdW-DF2's change with spin less the clean slab's, of -0.02 eV.", "The top had the program's warning on its electronic state: unconfirmed state."]}, "run_times": ["a search for a fragment's poses with the learned potential PET-MAD (118 atoms): 1,549 s on 16 vCPUs (AMD EPYC).", "a search for a step's saddles with the learned potential PET-MAD, 2 runs (118 atoms): 2,657 to 5,233 s each on 16 vCPUs (AMD EPYC).", "rev-vdW-DF2 search for a saddle and its ends in our DFT code, with the learned potential PET-MAD choosing the steps, 3 runs (118 atoms): 1,563 to 2,706 s each on 16 vCPUs (AMD EPYC, Intel Xeon).", "rev-vdW-DF2 relaxation of a slab in our DFT code (90 atoms): 550 s on 16 vCPUs (Intel Xeon).", "rev-vdW-DF2 single point on a slab in our DFT code, with a search for lower electronic states, 5 runs (90 to 118 atoms): 37 to 2,031 s each on 16 vCPUs (AMD EPYC, Intel Xeon).", "r²SCAN+rVV10 single point on a slab in our DFT code, with a search for lower electronic states, 2 runs (90 to 118 atoms): 142 to 202 s each on 16 vCPUs (AMD EPYC).", "optB88-vdW single point on a slab in our DFT code, with a search for lower electronic states, 2 runs (90 to 118 atoms): 834 to 2,260 s each on 16 vCPUs (AMD EPYC).", "RPBE single point on a slab in our DFT code, with a search for lower electronic states, 2 runs (90 to 118 atoms): 937 to 1,322 s each on 16 vCPUs (AMD EPYC).", "searches for saddles and their ends with a learned potential, and not DFT (118 atoms): 19 s on one shared H100.", "rev-vdW-DF2 force constants of an adsorbate by finite differences in our DFT code, 5 runs (118 atoms): 1,825 to 3,009 s each on 16 vCPUs (AMD EPYC, Intel Xeon)."]}